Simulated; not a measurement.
{"formula": "CaB3O4(OH)3·H2O", "space_group": "P2_1", "property": "band gap under pressure", "method": {"name": "r²SCAN, from cells of slightly less and more volume with the shape and atoms relaxed, at 0 K", "program": "dft", "known_error": "In our tests of r²SCAN on nine mostly stiff crystals without moments, the gap's dE/d ln V was on average 1.0 eV from the measured one and its dE/dP 7 meV per GPa, though a soft crystal's error per GPa can be many times that."}, "notes": ["The remaining notes are on the crystal's structure and ground state.", "The gap in r²SCAN is typically 20 to 30% too narrow, by our tests."], "caution": "Some of these results are doubtful; see the notes after them.", "structure": {"cell": {"a": 6.063, "b": 11.202, "c": 8.726, "beta": 110.3}, "sites": [["Ca", "2a", 0.2358, 0.0015, 0.3842], ["Ca", "2a", 0.239, 0.0824, 0.8854], ["H", "2a", 0.1549, 0.7168, 0.1372], ["H", "2a", 0.178, 0.3989, 0.5613], ["H", "2a", 0.1946, 0.2674, 0.3209], ["H", "2a", 0.2017, 0.8176, 0.8279], ["H", "2a", 0.2664, 0.3255, 0.8168], ["H", "2a", 0.3627, 0.2131, 0.1682], ["H", "2a", 0.3636, 0.8759, 0.6687], ["H", "2a", 0.4775, 0.2728, 0.5396], ["H", "2a", 0.4721, 0.8186, 0.0513], ["H", "2a", 0.4686, 0.7974, 0.2805], ["B", "2a", -0.0019, 0.7438, 0.5289], ["B", "2a", 0.0008, 0.3467, 0.0279], ["B", "2a", 0.1828, 0.5116, 0.9184], ["B", "2a", 0.185, 0.5858, 0.4149], ["B", "2a", 0.3366, 0.4658, 0.212], ["B", "2a", 0.3361, 0.6255, 0.7113], ["O", "2a", 0.01, 0.7293, 0.0473], ["O", "2a", 0.0135, 0.9451, 0.0907], ["O", "2a", 0.0128, 0.1497, 0.5938], ["O", "2a", 0.0278, 0.3627, 0.5467], ["O", "2a", 0.1831, 0.5424, 0.2687], ["O", "2a", 0.1825, 0.551, 0.7709], ["O", "2a", 0.1989, 0.2164, 0.4139], ["O", "2a", 0.206, 0.8687, 0.9209], ["O", "2a", 0.224, 0.3503, 0.1636], ["O", "2a", 0.227, 0.7412, 0.6619], ["O", "2a", 0.3617, 0.5257, 0.0635], ["O", "2a", 0.3572, 0.5634, 0.5623], ["O", "2a", 0.4053, 0.276, 0.8592], ["O", "2a", 0.4003, 0.8091, 0.3665], ["O", "2a", 0.4286, 0.1329, 0.1684], ["O", "2a", 0.4285, 0.9565, 0.6677]], "relaxed_in": "r²SCAN", "starting_structure": "a calculated one from the Materials Project"}, "values": {"gap_slope_with_pressure_meV_per_GPa": 101, "gap_slope_with_log_volume_eV": -7.07, "least_direct_gap_slope_with_log_volume_eV": -7.0, "hydrostatic_bulk_modulus_GPa": 70.4}, "ground_state": {"method": "r²SCAN", "program": "dft", "energy_above_hull_meV_per_atom": 1, "band_gap_eV": 6.34, "magnetic_order": "none"}, "notes_on_the_results": {"notes": ["With 2% less and more volume (steps of 0.02 in ln V), and the shape and atoms relaxed, the pressure changes by +1.50 and −1.31 GPa, which is a bulk modulus of 70.4 GPa. Each 1% of volume changes a by 0.39%, b by 0.45% and c by 0.16%, and the angles too.", "The r²SCAN gap changes by +143 meV when squeezed and by −140 meV when stretched, so dE/d ln V is −7.07 eV and dE/dP is 100.5 meV per GPa.", "The least direct gap changes by +141 meV when squeezed and by −139 meV when stretched, so its dE/d ln V is −7.00 eV and its dE/dP is 99.5 meV per GPa.", "Its elastic constants didn't settle whether the structure is mechanically stable, and these results are for it with its symmetry kept."]}, "run_times": {"this_property": ["r²SCAN relaxation in a fixed cell, 7 runs (68 atoms, 90 k-points): from 2.4 min (6 steps) to 4.6 min (8 steps) on 16 vCPUs (Intel Xeon), summing to 23 min.", "r²SCAN single point with band energies, 3 runs (68 atoms, 20 k-points, bands at 30 k-points): 40 to 55 s each on 16 vCPUs (Intel Xeon), summing to 2.4 min.", "Together these used 6.8 vCPU-hours."]}}